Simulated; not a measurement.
{"formula": "Sc2FeIr5B2", "space_group": "P4/mbm", "property": "electric field gradients and quadrupole couplings", "method": {"name": "r²SCAN", "program": "dft", "known_error": "These runs use the DFT code's usual PAW data, as the ground state did."}, "notes": ["The gradients are for atoms at rest. Vzz is the tensor's principal value of largest size. A coupling is the size of eQVzz/h, for the isotope's tabulated quadrupole moment Q (Stone, IAEA, INDC(NDS)-0833, 2021). A site's number counts its element's sites in the structure's order.", "Spin–orbit coupling is left out, which can move the gradients at and beside Ir. In our tests it moved some heavy elements' by next to nothing, and Bi's in Bi₂Se₃ by over half.", "The gradients are those of the magnetic state, whose order, uneven filling of the orbitals or slight distortion can give a site a gradient or an asymmetry that the structure's symmetry forbids. Where it makes a site's atoms differ, the largest is given. An NQR line leaves out the hyperfine field of that order, which would split it.", "The remaining notes are on the crystal's structure and ground state.", "r²SCAN can give a metal moments that are too large, or that the real one lacks, and can choose the wrong order."], "caution": "Some of these results are doubtful; see the notes after them.", "values": {"sites": {"Sc": {"Vzz_1e21_V_per_m2": -0.98, "asymmetry": 0.23, "isotope": "45Sc", "quadrupole_coupling_size_MHz": 5.21, "highest_NQR_line_MHz": 1.11}, "Fe": {"Vzz_1e21_V_per_m2": 2.78, "asymmetry": 0.0}, "Ir1": {"Vzz_1e21_V_per_m2": 19.0, "asymmetry": 0.63, "Vzz_axis": "along c", "isotope": "191Ir", "quadrupole_coupling_size_MHz": 374, "highest_NQR_line_MHz": 199}, "Ir2": {"Vzz_1e21_V_per_m2": -7.75, "asymmetry": 0.84, "Vzz_axis": "at right angles to c", "isotope": "191Ir", "quadrupole_coupling_size_MHz": 153, "highest_NQR_line_MHz": 85.0}, "B": {"Vzz_1e21_V_per_m2": 0.27, "asymmetry": 0.23, "isotope": "11B", "quadrupole_coupling_size_MHz": 0.268, "highest_NQR_line_MHz": 0.135}}}, "structure": {"cell": {"a": 9.356, "c": 3.035}, "sites": [["Sc", "4g", 0.1765, 0.6765, 0], ["Fe", "2a", 0, 0, 0], ["Ir", "2c", 0, 0.5, 0.5], ["Ir", "8j", 0.0696, 0.2158, 0.5], ["B", "4g", 0.375, 0.875, 0]], "relaxed_in": "r²SCAN", "starting_structure": "a measured one from the Crystallography Open Database"}, "ground_state": {"method": "r²SCAN", "program": "dft", "energy_above_hull_meV_per_atom": 0, "magnetic_order": "ferromagnetic"}, "notes_on_the_results": {"notes": ["By Löwdin's projections in the DFT code, Ir1's d orbitals hold 7.89 electrons, and dxy + dx²−y² − (dxz + dyz)/2 − dz² is +0.08, with z along the axis of Vzz; Ir2's d orbitals hold 7.98 electrons, and dxy + dx²−y² − (dxz + dyz)/2 − dz² is +0.09, with z along the axis of Vzz. These counts move charge from anions to cations, so they compare only between sites with like neighbours, and to about 0.03 electron. A positive imbalance makes Vzz more positive, but uneven p orbitals, which aren't counted, often outweigh it.", "The gradient at Ir1 and Ir2 is less sure than the known error says.", "At Sc, Fe and B, a coarser mesh of k-points may change the gradient by up to a quarter, or by 0.04 × 10²¹ V/m² where it is small.", "Where the asymmetry is near 1, Vzz's sign and axis say little."]}, "run_times": {"this_property": ["r²SCAN single point with electric field gradients (20 atoms, 700 k-points, spin-polarised): 2.5 min on 16 vCPUs (Intel Xeon).", "r²SCAN single point with electric field gradients on a coarser k-mesh as a check (20 atoms, 324 k-points, spin-polarised): 2.5 min on 4 vCPUs (Intel Xeon).", "r²SCAN single point (20 atoms, 320 k-points, spin-polarised): 56 s on 16 vCPUs (AMD EPYC).", "Together these used 65 vCPU-minutes."]}}